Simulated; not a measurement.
{"formula": "C10H6N2O4S2", "space_group": "P2_1/c", "property": "electric field gradients and quadrupole couplings", "method": {"name": "r²SCAN+rVV10", "program": "dft", "known_error": "In our tests on 74 crystals, 83 quadrupole couplings of various elements lay typically 10% from the measured ones, and within 25% four times in five, though small ones can be far off."}, "notes": ["The gradients are for atoms at rest. Vzz is the tensor's principal value of largest size. A coupling is the size of eQVzz/h, for the isotope's tabulated quadrupole moment Q (Stone, IAEA, INDC(NDS)-0833, 2021). A site's number counts its element's sites in the structure's order.", "Our tests had no ²H, and no ¹⁴N in a molecule. Where water or a CH₃, NH₃ or NH₄ group turns, a measured coupling is an average, and can be far smaller."], "caution": "Some of these results are doubtful; see the notes after them.", "structure": {"cell": {"a": 8.638, "b": 5.11, "c": 14.127, "beta": 122.37}, "sites": [["C", "4e", 0.0375, 0.179, 0.0896], ["C", "4e", 0.1024, 0.1615, 0.6927], ["C", "4e", 0.1607, 0.5118, 0.6145], ["C", "4e", 0.3068, 0.009, 0.2362], ["C", "4e", 0.36, 0.1886, 0.8913], ["H", "4e", 0.2681, 0.1974, 0.9222], ["H", "4e", 0.4096, -0.0105, 0.8976], ["H", "4e", 0.4755, 0.1802, 0.4397], ["O", "4e", 0.029, 0.53, 0.2021], ["O", "4e", 0.4352, 0.6377, 0.7901], ["N", "4e", 0.264, 0.2269, 0.2761], ["S", "4e", 0.169, 0.758, 0.5323]], "relaxed_in": "r²SCAN+rVV10", "starting_structure": "a measured one from the Crystallography Open Database"}, "values": {"sites": {"C1": {"Vzz_1e21_V_per_m2": -1.92, "asymmetry": 0.15}, "C2": {"Vzz_1e21_V_per_m2": 3.2, "asymmetry": 0.5}, "C3": {"Vzz_1e21_V_per_m2": -1.78, "asymmetry": 0.07}, "C4": {"Vzz_1e21_V_per_m2": 3.14, "asymmetry": 0.55}, "C5": {"Vzz_1e21_V_per_m2": 3.67, "asymmetry": 0.03}, "H1": {"Vzz_1e21_V_per_m2": 2.74, "asymmetry": 0.06, "isotope": "2H", "quadrupole_coupling_size_MHz": 0.189, "highest_NQR_line_MHz": 0.145}, "H2": {"Vzz_1e21_V_per_m2": 2.73, "asymmetry": 0.08, "isotope": "2H", "quadrupole_coupling_size_MHz": 0.189, "highest_NQR_line_MHz": 0.145}, "H3": {"Vzz_1e21_V_per_m2": 2.79, "asymmetry": 0.07, "isotope": "2H", "quadrupole_coupling_size_MHz": 0.193, "highest_NQR_line_MHz": 0.148}, "O1": {"Vzz_1e21_V_per_m2": -15.2, "asymmetry": 0.05, "isotope": "17O", "quadrupole_coupling_size_MHz": 9.41, "highest_NQR_line_MHz": 2.82}, "O2": {"Vzz_1e21_V_per_m2": -15.3, "asymmetry": 0.05, "isotope": "17O", "quadrupole_coupling_size_MHz": 9.47, "highest_NQR_line_MHz": 2.84}, "N": {"Vzz_1e21_V_per_m2": -7.85, "asymmetry": 0.11, "Vzz_axis": "at 87° to its shortest bond (to C)", "isotope": "14N", "quadrupole_coupling_size_MHz": 3.88, "highest_NQR_line_MHz": 3.02}, "S": {"Vzz_1e21_V_per_m2": -22.3, "asymmetry": 0.8, "isotope": "33S", "quadrupole_coupling_size_MHz": 37.4, "highest_NQR_line_MHz": 20.6}}}, "ground_state": {"method": "r²SCAN+rVV10", "program": "dft", "energy_above_hull_meV_per_atom": 260, "magnetic_order": "none"}, "notes_on_the_results": {"notes": ["Among the atoms of N, Vzz lies along 2 different directions.", "By Löwdin's projections, N's p orbital along the axis of Vzz holds 1.55 electrons, and the two across it 1.19 each on average. These counts move charge from anions to cations, so they compare only between sites with like neighbours, and to about 0.03 electron. In our tests such counts followed large changes of a gradient, but not always those of about 10%.", "Where the asymmetry is near 1, Vzz's sign and axis say little.", "The remaining notes are on the crystal's structure and ground state.", "Its volume ends 7% smaller than in the measured structure from which it began. The calculation leaves out thermal and zero-point expansion.", "In our tests on crystals of molecules, so narrow a gap in r²SCAN+rVV10 was typically 25 to 40% narrower than HSE06's, which may itself be too narrow."]}, "run_times": {"this_property": ["r²SCAN+rVV10 single point with electric field gradients (48 atoms, 80 k-points): 16 s on 16 vCPUs (AMD EPYC).", "r²SCAN+rVV10 single point (48 atoms, 80 k-points): 17 s on 16 vCPUs (AMD EPYC).", "Together these used 8.8 vCPU-minutes."]}}